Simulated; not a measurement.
{"formula": "K2RuBr2F4", "space_group": "C2/m", "property": "relaxed structure and formation energy", "method": {"name": "r²SCAN", "program": "dft", "known_error": "On oxides and halides in our tests, it missed measured formation enthalpies by 0.07 eV per atom and volumes by 1% on average. Its competing phases and elements may have used any of our builds. Put on one zero, their energies agreed within 0.13 meV per atom in nine of ten, but about one magnetic run in fifty ended in another state."}, "notes": ["A learned potential took the relaxation's first steps, and DFT finished it. No distortion of lower symmetry was looked for, except any that an order of spins or orbitals brings, so the crystal may be unstable against one.", "The hull is built from a list of measured and predicted phases of these elements, in the same method. Most of those were relaxed by a learned potential and then loosely by DFT, which in a few left the potential's cell as it was.", "In our tests the cohesive energies of 22 transition metals missed by 0.4 eV per atom on average, and a compound carries its elements' errors in proportion.", "The formation energy is relative to bcc K, hcp Ru, solid Br₂ and F₂ molecules.", "Our list of phases has no other structure of this formula, so none was compared.", "The calculation leaves out spin–orbit coupling, which is strong on Ru, and can change or remove the moments, and with them the order and any gap.", "r²SCAN can choose the wrong magnetic order, or give one to a crystal that really has none."], "caution": "Some of these results are doubtful; see the notes after them.", "structure": {"cell": {"a": 10.687, "b": 6.451, "c": 7.172, "beta": 125.95}, "sites": [["K", "4i", 0.2581, 0, 0.8168], ["Ru", "2a", 0, 0, 0], ["Br", "4i", 0.2723, 0, 0.3514], ["F", "8j", 0.0568, 0.2079, 0.869]], "relaxed_in": "r²SCAN", "before_relaxation": {"source": "a calculated one from the Alexandria database", "space_group": "I4/mmm", "cell": {"a": 6.768, "c": 8.792}, "sites": [["K", "4d", 0, 0.5, 0.25], ["Ru", "2a", 0, 0, 0], ["Br", "4e", 0, 0, 0.2839], ["F", "8h", 0.2044, 0.2044, 0]]}}, "values": {"formation_energy_eV_per_atom": -2.085, "energy_above_hull_meV_per_atom": 25, "cohesive_energy_eV_per_atom": 3.66, "band_gap_eV": 0.42, "gap_is_direct": false, "least_direct_gap_eV": 0.53, "density_g_per_cm3": 3.44, "volume_Å3_per_atom": 22.24, "magnetic_order": "ferromagnetic", "kind_of_order_is_decided_in_this_method": false, "net_moment_μB_per_formula_unit": 2.0, "dimensions_of_bonding": 3, "is_polar": false, "nearest_neighbours_Å": {"Ru–F": 1.93, "Ru–Br": 2.49, "K–F": 2.7}, "neighbours": {"K": "4 F (2 at 2.70 and 2 at 2.74 Å) and 3 Br (2 at 3.39 and 1 at 3.43 Å) [1 more Br at 3.75 Å]", "Ru": "4 F at 1.93 Å and 2 Br at 2.49 Å [RuF₄Br₂ octahedron]", "Br": "1 Ru at 2.49 Å and 3 K (2 at 3.39 and 1 at 3.43 Å)", "F": "1 Ru at 1.93 Å and 2 K at 2.70 and 2.74 Å"}, "shortest_distances_of_other_pairs_Å": {"K–Ru": 3.69}, "lowest_mixture_of_other_formulas": [{"formula": "K2RuF6", "space_group": "P-3m1", "share_of_atoms": 0.667, "formation_energy_eV_per_atom": -2.597, "structure_is_by_analogy": true}, {"formula": "K2RuBr6", "space_group": "I4/mmm", "share_of_atoms": 0.333, "formation_energy_eV_per_atom": -1.136, "structure_is_by_analogy": true}], "energy_above_that_mixture_meV_per_atom": 25}, "notes_on_the_results": {"notes": ["The crystal's relaxation began in space group I4/mmm with 9 atoms in the primitive cell, and didn't keep that symmetry.", "The magnetic order is undecided, since the lowest states are too close to rank with confidence.", "The gap depends on the order: in r²SCAN and on the same k-points, another state, with opposed spins and no net moment, has a gap that is 0.05 eV wider.", "The band gap is indirect, from the zone-boundary point k = (1, 0, 0) to Γ. Both edges of the gap belong to the minority spin. The least direct gap within one spin lies at the zone-boundary point k = (1, 0, 0). Here k is in the reciprocal axes of the conventional cell.", "Without a U, the gap in r²SCAN of a compound with moments on an open d shell can be several times too narrow."]}, "run_times": {"relaxation_and_ground_state": ["The learned potential PET-MAD, first guess at the structure, which DFT may not use (9 atoms): 13 s on 4 vCPUs (AMD EPYC).", "r²SCAN single point, 8 runs (spin-polarised): from 14 s (9 atoms, 75 k-points) to 71 s (9 atoms, 8×8×8 k-mesh) on 4 vCPUs (Intel Xeon), summing to 4.1 min.", "r²SCAN relaxation (9 atoms, 192 k-points, spin-polarised, 5 steps): 23 s on 16 vCPUs (Intel Xeon).", "r²SCAN single point, 5 runs: from 9 s (9 atoms, 5×5×5 k-mesh, light settings) to 34 s (18 atoms, 64 k-points, spin-polarised, light settings) on 4 vCPUs (Intel Xeon), summing to 90 s.", "r²SCAN single point, 7 runs (spin-polarised): from 7 s (18 atoms, 64 k-points, light settings) to 62 s (36 atoms, 64 k-points, light settings) on 16 vCPUs (Intel Xeon), summing to 2.5 min.", "r²SCAN relaxation, 4 runs (spin-polarised): from 7 s (18 atoms, 50 k-points, 2 steps) to 43 s (18 atoms, 63 k-points, 10 steps) on 16 vCPUs, summing to 88 s.", "r²SCAN single point with band energies, 2 runs (9 atoms, 192 k-points, spin-polarised): 14 s (bands at 10 k-points) and 26 s (bands at 179 k-points) on 16 vCPUs (Intel Xeon).", "Together these used 1.7 vCPU-hours."]}}